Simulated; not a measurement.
{"formula": "Cu2ZrIn", "space_group": "P6_3/mmc", "property": "plasma frequency and Fermi velocity", "method": {"name": "r²SCAN", "program": "The DFT code and BoltzTraP2 26.3.1", "known_error": "In our tests on 28 metals, its plasma frequencies missed the measured ones by 13% in the median and were mostly too high, most of all in the magnets Fe and FeSn, at 1.7 and 2.6 times the measured."}, "notes": ["BoltzTraP2 interpolated the bands from 135 irreducible k-points. The sums over the Fermi surface are at 300 K, without spin–orbit coupling. The plasma frequency is Drude's, unscreened. All electrons are taken to have one mean free path λ, which isn't calculated. Correlations that make electrons heavier are left out."], "values": {"plasma_frequency_eV": 3.52, "rms_fermi_velocity_1e5_m_per_s": 4.72, "resistivity_times_mean_free_path_1e-16_ohm_m2": 19.8, "lowest_plasma_frequency_eV": 3.3, "highest_plasma_frequency_eV": 3.93, "resistivity_times_mean_free_path_along_best_axis_1e-16_ohm_m2": 15.1, "resistivity_times_mean_free_path_along_worst_axis_1e-16_ohm_m2": 23.4}, "structure": {"cell": {"a": 4.382, "c": 8.028}, "sites": [["Cu", "4f", "1/3", "2/3", 0.5969], ["Zr", "2c", "1/3", "2/3", 0.25], ["In", "2a", 0, 0, 0]], "relaxed_in": "r²SCAN", "starting_structure": "a calculated one from the Alexandria database"}, "ground_state": {"method": "r²SCAN", "program": "dft", "energy_above_hull_meV_per_atom": 0, "magnetic_order": "none"}, "notes_on_the_results": {"notes": ["The plasma frequency is 3.30 eV in the ab plane and 3.93 along c, with a root mean square of 3.52. On their own k-mesh, these sums have 0.35 states per eV and atom at the Fermi level.", "The resistivity times λ is 23.4 × 10⁻¹⁶ Ω m² in the ab plane and 15.1 along c, with a harmonic mean of 19.8."]}, "run_times": {"this_property": ["r²SCAN single point with band energies, 2 runs (8 atoms, 405 k-points): 11 s (bands at 64 k-points) and 21 s (bands at 135 k-points) on 4 vCPUs (AMD EPYC).", "r²SCAN single point with band energies (8 atoms, 405 k-points, bands at 320 k-points): 10 s on 16 vCPUs (AMD EPYC).", "BoltzTraP2, band interpolation and Boltzmann transport, 2 runs (8 atoms, 6 bands): 6 s (64 irreducible k-points) and 6 s (135 irreducible k-points) on 4 vCPUs (AMD EPYC).", "Together these used 5.6 vCPU-minutes."]}}